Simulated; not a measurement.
{"formula": "Y2RuSn2", "space_group": "Ibam", "property": "plasma frequency and Fermi velocity", "method": {"name": "r²SCAN", "program": "The DFT code and BoltzTraP2 26.3.1", "known_error": "In our tests on 28 metals, its plasma frequencies missed the measured ones by 13% in the median and were mostly too high, most of all in the magnets Fe and FeSn, at 1.7 and 2.6 times the measured."}, "notes": ["BoltzTraP2 interpolated the bands from 968 irreducible k-points. The sums over the Fermi surface are at 300 K, without spin–orbit coupling. The plasma frequency is Drude's, unscreened. All electrons are taken to have one mean free path λ, which isn't calculated. Correlations that make electrons heavier are left out."], "structure": {"cell": {"a": 6.311, "b": 12.718, "c": 6.239}, "sites": [["Y", "8j", 0.2128, 0.1586, 0], ["Ru", "4a", 0, 0, 0.25], ["Sn", "8j", 0.1926, 0.4139, 0]], "relaxed_in": "r²SCAN", "starting_structure": "a calculated one from the Alexandria database"}, "values": {"plasma_frequency_eV": 2.47, "rms_fermi_velocity_1e5_m_per_s": 3.48, "resistivity_times_mean_free_path_1e-16_ohm_m2": 30.2, "lowest_plasma_frequency_eV": 1.99, "highest_plasma_frequency_eV": 2.75, "resistivity_times_mean_free_path_along_best_axis_1e-16_ohm_m2": 25.6, "resistivity_times_mean_free_path_along_worst_axis_1e-16_ohm_m2": 39.1}, "ground_state": {"method": "r²SCAN", "program": "dft", "energy_above_hull_meV_per_atom": 104, "magnetic_order": "none"}, "notes_on_the_results": {"notes": ["The plasma frequency is 2.75 eV along c, 2.59 along a and 1.99 along b, with a root mean square of 2.47. On their own k-mesh, these sums have 0.48 states per eV and atom at the Fermi level.", "The resistivity times λ is 25.6 × 10⁻¹⁶ Ω m² along c, 28.7 along a and 39.1 along b, with a harmonic mean of 30.2.", "The remaining notes are on the crystal's structure and ground state.", "Another structure of this formula, one from Alexandria in space group C2/m, lies 89 meV per atom below the crystal."]}, "run_times": {"this_property": ["r²SCAN single point with band energies, 7 runs (10 atoms, 200 k-points): from 5 s (bands at 59 k-points) to 35 s (bands at 320 k-points) on 16 vCPUs, summing to 2.5 min.", "BoltzTraP2, band interpolation and Boltzmann transport, 4 runs (10 atoms): from 2 s (5 bands, 59 irreducible k-points) to 6 s (6 bands, 968 irreducible k-points) on 4 vCPUs (AMD EPYC), summing to 13 s.", "Together these used 41 vCPU-minutes."]}}